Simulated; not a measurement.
{"formula": "PtV4S8", "space_group": "P6_3/mmc", "property": "relaxed structure and formation energy", "method": {"name": "r²SCAN", "program": "dft", "known_error": "On magnetic metals in our tests, it missed measured formation enthalpies by 0.08 eV per atom and volumes by 2% on average. Its competing phases and elements may have used any of our builds. Put on one zero, their energies agreed within 0.13 meV per atom in nine of ten, but about one magnetic run in fifty ended in another state."}, "notes": ["A learned potential took the relaxation's first steps, and DFT finished it. No distortion of lower symmetry was looked for, except any that an order of spins or orbitals brings, so the crystal may be unstable against one.", "The values with spin–orbit coupling rest on a further run, with no atom moved and the spins started along c. All the others leave it out.", "The hull is built from a list of measured and predicted phases of these elements, in the same method. Most of those were relaxed by a learned potential and then loosely by DFT, which in a few left the potential's cell as it was.", "In our tests the cohesive energies of 22 transition metals missed by 0.4 eV per atom on average, and a compound carries its elements' errors in proportion.", "The states at the Fermi level are averaged over about 0.1 eV.", "A label such as V1 counts that element's sites, in the structure's order.", "The formation energy is relative to fcc Pt, bcc V and orthorhombic S₈.", "Without a U, r²SCAN can turn an insulating sulfide or selenide with moments into a metal, as r²SCAN did GaV₄S₈ in our tests, though most such metals had no gap in HSE06 either.", "r²SCAN can give a metal moments that are too large, or that the real one lacks, and can choose the wrong order."], "structure": {"cell": {"a": 6.422, "c": 11.978}, "sites": [["Pt", "2a", 0, 0, 0], ["V", "2b", 0, 0, 0.25], ["V", "6h", 0.4894, 0.9788, 0.25], ["S", "4f", "1/3", "2/3", 0.1222], ["S", "12k", 0.168, 0.336, 0.6308]], "relaxed_in": "r²SCAN", "before_relaxation": {"source": "a guess, made by putting other elements into a known structure and scaling its cell", "space_group": "P6_3/mmc", "cell": {"a": 6.458, "c": 11.542}, "sites": [["Pt", "2a", 0, 0, 0], ["V", "2b", 0, 0, 0.25], ["V", "6h", 0.4929, 0.9858, 0.25], ["S", "4f", "1/3", "2/3", 0.116], ["S", "12k", 0.1667, 0.3334, 0.6203]]}}, "values": {"formation_energy_eV_per_atom": -0.952, "energy_above_hull_meV_per_atom": 104, "cohesive_energy_eV_per_atom": 4.64, "band_gap_eV": 0.0, "states_at_fermi_level_per_eV_per_atom": 0.4, "unenhanced_sommerfeld_coefficient_mJ_per_K2_per_mol_of_atoms": 0.95, "density_g_per_cm3": 5.09, "volume_Å3_per_atom": 16.46, "magnetic_order": "antiferromagnetic", "kind_of_order_is_decided_in_this_method": true, "net_moment_μB_per_formula_unit": 0.0, "formation_energy_with_spin_orbit_eV_per_atom": -0.95, "band_gap_with_spin_orbit_eV": 0.0, "states_at_fermi_level_with_spin_orbit_per_eV_per_atom": 0.41, "dimensions_of_bonding": 3, "is_polar": false, "nearest_neighbours_Å": {"V–S": 2.31, "Pt–S": 2.44}, "neighbours": {"Pt": "6 S at 2.44 Å and 2 V at 2.99 Å [PtS₆ octahedron, angles 83 to 97°]", "V1": "6 S at 2.35 Å, 2 Pt at 2.99 Å and 6 V at 3.21 Å [VS₆ trigonal prism]", "V2": "6 S (2 at 2.31 and 4 at 2.38 Å) and 4 V (2 at 3.01 and 2 at 3.21 Å) [VS₆ trigonal prism]", "S1": "3 V at 2.31 Å", "S2": "3 V (1 at 2.35 and 2 at 2.38 Å) and 1 Pt at 2.44 Å"}, "lowest_mixture_of_other_formulas": [{"formula": "V5S8", "space_group": "C2/m", "share_of_atoms": 0.8, "formation_energy_eV_per_atom": -1.2, "structure_is_from": "the Materials Project"}, {"formula": "PtS2", "space_group": "P-3m1", "share_of_atoms": 0.139, "formation_energy_eV_per_atom": -0.45, "structure_is_from": "the Materials Project"}, {"formula": "PtS", "space_group": "P4_2/mmc", "share_of_atoms": 0.061, "formation_energy_eV_per_atom": -0.546, "structure_is_from": "the Materials Project"}], "energy_above_that_mixture_meV_per_atom": 104}, "notes_on_the_results": {"notes": ["Through its 6 S, Pt shares faces with 2 V, and corners with 12 V. Through its 6 S, V1 shares faces with 2 Pt, and edges with 6 V. Through its 6 S, V2 shares edges with 6 V, and corners with 4 Pt.", "Another structure of this formula, one built by analogy in space group P-1, lies 49 meV per atom below the crystal. That structure has a formation energy of −1.000 eV per atom and 17.3 Å³ per atom, and is listed with 13 atoms in its primitive cell. On its own mesh of k-points, that structure's gap is zero in r²SCAN (a full calculation may find another magnetic order, and a gap that differs by about 1 eV)."]}, "run_times": {"relaxation_and_ground_state": ["The learned potential PET-OMat, first guess at the structure, which DFT may not use (26 atoms): 9 s on 4 vCPUs (AMD EPYC).", "r²SCAN single point, 2 runs (26 atoms): 19 s (144 k-points, light settings) and 60 s (32 k-points, spin-polarised) on 4 vCPUs (Intel Xeon).", "r²SCAN single point, 21 runs (spin-polarised): from 8 s (26 atoms, 75 k-points, light settings) to 98 s (26 atoms, 144 k-points, light settings) on 16 vCPUs, summing to 13 min.", "r²SCAN relaxation, 2 runs (26 atoms, spin-polarised): 32 s (144 k-points, 7 steps) and 42 s (320 k-points, 5 steps) on 16 vCPUs (AMD EPYC).", "r²SCAN single point with band energies (26 atoms, 320 k-points, bands at 64 k-points, spin-polarised): 41 s on 16 vCPUs (AMD EPYC).", "r²SCAN single point with density of states (26 atoms, 75 k-points, 600-point k-mesh for the density of states, spin-polarised): 28 s on 16 vCPUs (AMD EPYC).", "r²SCAN+SOC single point with density of states (26 atoms, 75 k-points, 600-point k-mesh for the density of states): 62 s on 16 vCPUs (AMD EPYC).", "Together these used 4.4 vCPU-hours."]}}